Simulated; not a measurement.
{"fragment": "MoH2Cp2", "formula": "MoC10H12", "covered_by": "Mo*, 32 in the cell, or 19.4 a nm²", "abbreviations": {"Cp": "cyclopentadienyl, C5H5"}, "face": "tetragonal MoSi₂(112)", "about": "Part of a network of reactions for the thermal atomic layer deposition of MoSi2 on itself. The slab was cut from the crystal at rev-vdW-DF2's lattice (a = 3.215, c = 7.867 Å), and is 8.3 Å thick, with its lowest 57% of atoms held and Si outermost. In rev-vdW-DF2 it had the lowest surface energy of 19 endings of 9 low-index faces that aren't polar, each in its smallest cell, at chemical potentials midway between those of the film's equilibria with its two neighbouring solids. In rev-vdW-DF2's tests of this slab with Cl, CO and an adatom, a finer k-mesh than the energies' moved an energy of adsorption by up to 0.02 eV (1.8%), a wider cell (where the site was the same) by 0.03 eV (2.3%), and more held layers by 0.09 eV (7.4%), where the percentages are of those energies' mean size. Its outer atoms shift off their symmetric places, in patterns that lie within 0.02 eV a cell of one another. The film is taken to be this form of the crystal, though it may grow in another, or be amorphous.", "method": "Plane-wave PAW DFT in our DFT code. rev-vdW-DF2 made the structures and vibrations, from starts that learned potentials proposed, and r²SCAN+rVV10, optB88-vdW and RPBE are single points on those structures. optB88-vdW is close kin to rev-vdW-DF2, so their agreement shows little. RPBE has no dispersion, so it binds large fragments too weakly, to the slab and to each other. A star marks what is adsorbed. Energies are electronic, with no zero-point energy unless they say so. PET-MAD ran with D3 dispersion. The slab is Mo32Si80, with its lowest 64 atoms held, in a cell of 1.65 nm² by 30 Å, with a dipole correction. Its k-mesh is 2×2 shifted for structures and 2×2 shifted for energies, which are extrapolated from a Gaussian smearing of 0.2 eV. Each energy had a search for lower electronic states. rev-vdW-DF2's also tested for a magnet, and the other methods have spin only where it found one. In a bond or a structure the slab's atoms are marked (s) and the layer's (l), and z is from the slab's highest atom under the layer alone. Atoms count as bonded within 1.22 times the sum of their covalent radii plus 0.1 Å, and hollows of different stacking aren't told apart. Wavenumbers are with the slab held still, so by the reduced mass the stretch of a bond to one of its atoms is too low, by up to about half where that atom is much the lighter. The layer is held still too, so the stretch of a heavy atom's bond to one of its light atoms can be several times too low. The layer serves as the surface. Its atoms stay near their places in the lowest arrangement found in which all touch the slab, and none of the slab's moves by over about 1.8 Å. Each energy is taken against that layer alone. Whatever the equation names is added to the whole layer. Whether such a layer would form, or last at a process's temperature, isn't tested here.", "the_layer_alone_in_rev-vdW-DF2": {"copies_by_their_bonds": {"Mo to 2 Si": 8, "Mo to 1 Mo and 3 Si": 8, "Mo to 2 Mo and 5 Si": 8, "Mo to 1 Si": 8}, "contacts_of_bonding_length_between_copies": {"Mo–Mo": 88}}, "known_errors": ["Against 9 binding energies of H, O and small molecules on Ru, Rh and Ir, derived from measurements, the mean absolute error was 0.33 eV (29% of the mean size) in rev-vdW-DF2, 0.49 (43%) in r²SCAN+rVV10, 0.33 (29%) in optB88-vdW and 0.29 (25%) in RPBE. In rev-vdW-DF2, all of them were too strong. RPBE's error is mostly that of NH₃ and two alkanes, which it binds too weakly or not at all. In rev-vdW-DF2, 7 differences between them of over 0.2 eV (0.61 on average) were 25% off, and 100% had the right sign. So rev-vdW-DF2 missed our pass mark (0.2 eV and 25%, with differences under 50% off and 85% right in sign). Trends between faces are barely tested. No measured case had a halogen, a precursor or a large ligand, or was on Mo or a compound.", "In all 26 whole reactions that were checked against tabulated enthalpies (of metal halides, carbonyls and RuO₄), all four methods put the way from the gaseous precursor to the film too far uphill, by a mean 1.6 to 1.9 eV a molecule (47% to 57% of the mean size). Their spread doesn't show this error, and how it's shared among the steps is unknown.", "That check is of clean faces. Among spectators only two values were checked, water's binding among O on Ru and CO's barrier to burning among O on Rh (with 0.44 of a layer, against the measured 0.5), and the mean absolute error was 0.18 eV (20% of the mean size) in rev-vdW-DF2, 0.33 (37%) in r²SCAN+rVV10, 0.18 (21%) in optB88-vdW and 0.27 (30%) in RPBE. These are too few for a pass.", "A lower arrangement may exist. A fragment that is no step's reactant has seldom had such a start.", "Of 161 random states and tops on covered faces, a search twice as long from another seed found one lower by over 0.1 eV for 29 (18%), by 1.12 eV at most, and only a higher one for 25. It found one for 1 of the 2 that had none.", "In 14 random cases with no spin in the narrower cells, VASP's r²SCAN+rVV10 gave the saddles' heights over their two ends within 0.008 eV of this program's on average (1.0% of their mean size), and 0.04 eV at worst."], "search": "The learned potential PET-MAD relaxed 112 starts, and then 96 changes to the lowest. The starts brought the free molecule down onto the layer, and as that could bond its centre to the surface, 24 more were docked. Another learned potential relaxed the lowest again, with more starts. DFT relaxed 3 of the proposed structures.", "reaction": "MoH2Cp2(g) → MoH2Cp2*", "its_energy_eV": {"covered": {"rev-vdW-DF2": -4.43, "r²SCAN+rVV10": -4.92, "optB88-vdW": -4.32, "RPBE": -2.27, "range": "2.65 eV, 66% of their mean size (0.60 eV without RPBE)", "signs": "agree"}}, "in_rev-vdW-DF2": {"bonded": "Mo to 5 Mo; C to 1 Mo (×4); C to 2 Mo; H to 1 Mo (×3)", "bonds_to_the_slab_Å": {"Mo1–Mo(l)": [2.8, 2.99, 3.01, 3.12, 3.17], "C2–Mo(l)": [2.27], "C4–Mo(l)": [2.25], "C6–Mo(l)": [2.37, 2.47], "C8–Mo(l)": [2.34], "C20–Mo(l)": [2.41], "H21–Mo(l)": [2.15], "H22–Mo(l)": [1.89], "H23–Mo(l)": [1.97]}, "own_bonds_Å": {"Mo1–C4": 2.56, "C2–C4": 1.49, "Mo1–H5": 1.97, "C4–C6": 1.48, "C6–C8": 1.46, "C2–C10": 1.42, "C8–C10": 1.41, "Mo1–C12": 2.34, "Mo1–C14": 2.38, "C12–C14": 1.42, "Mo1–C16": 2.32, "C14–C16": 1.42, "Mo1–C18": 2.25, "C16–C18": 1.43, "Mo1–C20": 2.24, "C12–C20": 1.45, "C18–C20": 1.45, "Mo1–H22": 1.83, "Mo1–H23": 1.87}, "bader_charge_e": -1.2, "bader_charges_e": {"Mo1": 0.88, "C2": -0.25, "C4": -0.3, "C6": -0.24, "C8": -0.2, "C10": -0.02, "C12": -0.13, "C14": -0.09, "C16": -0.12, "C18": -0.14, "C20": -0.28}, "work_function_eV": {"the_layer_alone": 4.36, "with_it": 3.61}, "wavenumbers_cm-1": "49 67 74 100 106 133 146 159 192 220 277 321 327 350 375 507 535 553 561 568 584 593 620 739 767 774 781 800 804 809 825 840 844 892 896 918 958 980 1002 1014 1023 1031 1034 1048 1080 1095 1099 1168 1202 1210 1223 1296 1301 1343 1351 1375 1389 1393 1445 2572 2631 2950 3027 3071 3102 3121 3124 3145 3150", "structure_Å": "Mo1 0.00 0.00 4.14; C2 -2.80 -2.48 4.65; H3 -2.19 -3.28 5.11; C4 -2.29 -1.10 4.40; H5 -1.50 -0.78 5.15; C6 -3.49 -0.23 4.40; H7 -3.40 0.81 4.71; C8 -4.65 -1.07 4.70; H9 -5.61 -0.71 5.08; C10 -4.20 -2.40 4.83; H11 -4.84 -3.25 5.06; C12 1.78 1.12 5.14; H13 2.39 1.92 4.71; C14 0.68 1.29 6.02; H15 0.21 2.23 6.28; C16 0.24 0.00 6.45; H17 -0.58 -0.18 7.13; C18 1.08 -0.99 5.85; H19 1.05 -2.07 6.03; C20 2.04 -0.30 5.01; H21 3.02 -0.73 4.67; H22 -1.18 1.39 4.25; H23 0.34 -1.69 3.41; Mo(l) 1.29 1.57 1.91; Mo(l) -2.44 -0.62 2.20; Mo(l) 0.12 -1.59 1.46; Mo(l) 2.25 -0.77 2.66; Mo(l) -1.08 2.35 2.63; Mo(l) -1.96 -3.15 2.65; Mo(l) -5.05 -0.06 2.63"}, "notes": ["So that value says nothing of the layer's effect, and isn't given."], "doubts": ["Some of these results are doubtful; see the notes after them."], "notes_on_the_results": {"doubts": ["MoH2Cp2* has a ring that lies on the surface, and holds its Mo by only one carbon, so it's well on the way to splitting.", "In rev-vdW-DF2 2 of 3 starts of MoH2Cp2* didn't stay as they were. The lowest of those moved an atom of the surface by 1.8 Å, 1.22 eV below the given state, which may be short-lived."]}, "run_times": ["a search for a fragment's layers with the learned potential PET-MAD (150 atoms): 8,400 s on 16 vCPUs (Intel Xeon).", "anneals by molecular dynamics, and relaxations with a learned potential, and not DFT (144 atoms): 134 s on one shared H100.", "relaxations with a learned potential, and not DFT, 2 runs (144 to 167 atoms): 2 to 54 s each on one shared H100.", "rev-vdW-DF2 relaxation of a slab in our DFT code, 7 runs (144 to 167 atoms): 392 to 1,580 s each on 16 vCPUs (AMD EPYC, Intel Xeon).", "rev-vdW-DF2 single point on a slab in our DFT code, with a search for lower electronic states, 4 runs (144 to 167 atoms): 55 to 401 s each on 16 vCPUs (AMD EPYC, Intel Xeon).", "a search for a fragment's poses with the learned potential PET-MAD (167 atoms): 2,608 s on 16 vCPUs (AMD EPYC).", "r²SCAN+rVV10 single point on a slab in our DFT code, with a search for lower electronic states, 2 runs (144 to 167 atoms): 178 to 599 s each on 16 vCPUs (AMD EPYC, Intel Xeon).", "optB88-vdW single point on a slab in our DFT code, with a search for lower electronic states, 2 runs (144 to 167 atoms): 72 to 101 s each on 16 vCPUs (AMD EPYC, Intel Xeon).", "RPBE single point on a slab in our DFT code, with a search for lower electronic states, 2 runs (144 to 167 atoms): 51 to 131 s each on 16 vCPUs (AMD EPYC, Intel Xeon).", "rev-vdW-DF2 force constants of an adsorbate by finite differences in our DFT code, 4 runs (167 atoms): 1,087 to 3,440 s each on 16 vCPUs (AMD EPYC, Intel Xeon)."]}